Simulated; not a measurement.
{"formula": "MgHfO3", "space_group": "Cmcm", "property": "Bader charges", "method": {"name": "r²SCAN, with Bader's analysis of the density", "program": "our DFT code", "known_error": "In our tests on over 100 crystals, our DFT code's and VASP's mean charges of an element differed by 0.01 e in the median, and by about 0.3 e at most, in perchlorates, where our DFT code's match a calculation with all the electrons."}, "notes": ["A Bader charge is not an oxidation state: in a salt it's usually smaller, and in an alloy it also counts how the atoms share the space.", "Our own script averages the atoms' charges, and gives any maximum of the density on a bond between two like atoms of a non-metal or metalloid to those atoms.", "The values leave out spin–orbit coupling.", "The remaining notes are on the crystal's structure and ground state.", "The gap in r²SCAN is typically 20 to 30% too narrow, by our tests."], "caution": "The crystal's structure or ground state is in some doubt; see the notes after the results.", "values": {"mean_charges_e": {"Mg": 1.77, "Hf": 2.7, "O": -1.49}, "mean_basin_volumes_Å3": {"Mg": 5.6, "Hf": 9.7, "O": 14.5}}, "structure": {"cell": {"a": 7.812, "b": 7.741, "c": 7.769}, "sites": [["Mg", "4c", 0, 0.0193, 0.25], ["Mg", "4c", 0, 0.4533, 0.25], ["Hf", "8d", 0.25, 0.25, 0], ["O", "8e", 0.3366, 0, 0], ["O", "8f", 0, 0.1694, 0.569], ["O", "8g", 0.1671, 0.2296, 0.25]], "relaxed_in": "r²SCAN", "starting_structure": "a guess, made by putting other elements into another crystal's structure, and relaxing or resizing it with learned potentials"}, "ground_state": {"method": "r²SCAN", "program": "our DFT code", "energy_above_hull_meV_per_atom": 201, "magnetic_order": "none"}, "notes_on_the_results": {"notes": ["The remaining notes are on the crystal's structure and ground state.", "Another structure of this formula, one from Alexandria in space group R3c, lies 169 meV per atom below the crystal."]}, "run_times": {"this_property": ["Our DFT code, r²SCAN single point with Bader charges (20 atoms, 150 k-points): 28 s on 4 vCPUs (AMD EPYC)."]}}